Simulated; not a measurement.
{"formula": "PaH3", "space_group": "Pm-3n", "property": "magnetic ground state among collinear orders", "method": {"name": "r²SCAN", "program": "dft", "known_error": "On compounds of Ce, Yb and the actinides in our tests, it told rightly whether a magnet has a net moment or is an antiferromagnet in 29 of 41, and gave moments to 30 of 43 that have no magnetic order."}, "notes": ["The moments are spins alone, and a site's is that within a sphere whose radius is about 0.4 of its atom's shortest bond.", "A label such as Pa1 counts that element's sites, in the structure's order.", "The values with spin–orbit coupling rest on a further run, with no atom moved and the spins started along c. All the others leave it out.", "The polarisation is averaged over about 0.1 eV.", "Few compounds of Pa have been made, so a missing competing phase is likelier than usual.", "A partly filled 5f shell has several states in r²SCAN, and a calculation can end in one that is up to 0.1 eV per atom above the lowest, with another gap and another ranking of the magnetic orders. In our tests, r²SCAN's volumes for metals with moments on uranium, plutonium or americium ran from 6% too small to 15% too large.", "DFT can miss strong correlation in the 5f bands of protactinium, so the real states at the Fermi level may be quite different.", "r²SCAN can give a metal moments that are too large, or that the real one lacks, and can choose the wrong order."], "caution": "Some of these results are doubtful; see the notes after them.", "values": {"magnetic_order": "ferromagnetic", "kind_of_order_is_decided_in_this_method": true, "net_moment_μB_per_formula_unit": 1.63, "magnetisation_T": 0.5, "site_moments_μB": {"Pa1": 0.77, "Pa2": 0.97}, "spin_polarisation_at_fermi_level_percent": 69, "with_spin_orbit": {"sizes_of_spin_moments_μB": {"Pa": {"from": 0.65, "to": 0.85}}, "net_spin_moment_μB_per_formula_unit": 1.44}, "without_it_on_the_same_k_points": {"sizes_of_spin_moments_μB": {"Pa": {"from": 0.71, "to": 0.92}}, "net_spin_moment_μB_per_formula_unit": 1.52}, "list_of_orders": [{"order": "parallel spins", "energy_meV_per_magnetic_atom": 0}, {"order": "spins opposed in none of the Pa2–Pa2 pairs at 3.36 Å and 1/3 of the Pa1–Pa2 pairs at 3.75 Å (0.4 to 0.8 μB on Pa)", "energy_meV_per_magnetic_atom": 21}, {"order": "spins opposed in none of the Pa2–Pa2 pairs at 3.36 Å and 1/3 of the Pa1–Pa2 pairs at 3.75 Å (0.5 to 0.8 μB on Pa)", "energy_meV_per_magnetic_atom": 24}]}, "structure": {"cell": {"a": 6.711}, "sites": [["Pa", "2a", 0, 0, 0], ["Pa", "6c", 0.25, 0, 0.5], ["H", "24k", 0, 0.1544, 0.303]], "relaxed_in": "r²SCAN", "starting_structure": "a calculated one from the Materials Project"}, "ground_state": {"method": "r²SCAN", "program": "dft", "energy_above_hull_meV_per_atom": 0}, "notes_on_the_results": {"notes": ["By their coarse meshes of k-points, the list's energies can be several meV off.", "Only estimates put some other structures of this formula higher, so one may still be lower. They rest partly on a stored DFT result in the DFT code's r²SCAN, and partly on a structure that a learned potential relaxed, and DFT didn't.", "The moments on protactinium are the spins alone, without the orbital moment, which opposes the spin and is usually as large or larger. The real moments on protactinium, and their order, may be quite different, and in many such metals they vanish.", "This is the lowest state found from ten collinear starts. The list's distances and energies, per Pa, are from rougher runs with fewer k-points, on the structure relaxed from parallel spins. With the two compared states relaxed and with the full k-points, the best other state lies 15.8 meV per Pa higher. The list leaves out further states, from +30 up."]}}